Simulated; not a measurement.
{"formula": "Eu3SbBr3", "space_group": "Pm-3m", "property": "relaxed structure and formation energy", "method": {"name": "r²SCAN+rVV10", "program": "dft"}, "notes": ["A learned potential took the relaxation's first steps, and DFT finished it. No distortion of lower symmetry was looked for, except any that an order of spins or orbitals brings, so the crystal may be unstable against one.", "The hull is built from a list of measured and predicted phases of these elements, in the same method. Most of those were relaxed by a learned potential and then loosely by DFT, which in a few left the potential's cell as it was.", "Our list of phases has no other structure of this formula, so none was compared.", "r²SCAN can make the volume of a compound of divalent Eu 5% too small."], "caution": "Some of these results are doubtful; see the notes after them.", "values": {"formation_energy_eV_per_atom": -1.935, "energy_above_hull_meV_per_atom": 34, "cohesive_energy_eV_per_atom": 4.0, "band_gap_eV": 0.0, "states_at_fermi_level_per_eV_per_atom": 0.06, "unenhanced_sommerfeld_coefficient_mJ_per_K2_per_mol_of_atoms": 0.13, "density_g_per_cm3": 5.54, "volume_Å3_per_atom": 35.01, "magnetic_order": "ferromagnetic", "kind_of_order_is_decided_in_this_method": true, "net_moment_μB_per_formula_unit": 21.0, "formation_energy_with_spin_orbit_eV_per_atom": -1.93, "band_gap_with_spin_orbit_eV": 0.0, "states_at_fermi_level_with_spin_orbit_per_eV_per_atom": null, "dimensions_of_bonding": 3, "is_polar": false, "nearest_neighbours_Å": {"Eu–Br": 3.13, "Eu–Sb": 3.13}, "neighbours": {"Eu": "2 Sb at 3.13 Å and 4 Br at 3.13 Å", "Sb": "6 Eu at 3.13 Å [octahedron]", "Br": "4 Eu at 3.13 Å"}, "lowest_mixture_of_other_formulas": [{"formula": "EuBr2", "space_group": "P4/n", "share_of_atoms": 0.571, "formation_energy_eV_per_atom": -2.329, "structure_is_from": "the Materials Project"}, {"formula": "Eu5Sb3Br", "space_group": "P6_3/mcm", "share_of_atoms": 0.429, "formation_energy_eV_per_atom": -1.491, "structure_is_by_analogy": true}], "energy_above_that_mixture_meV_per_atom": 34}, "structure": {"cell": {"a": 6.258}, "sites": [["Eu", "3c", 0, 0.5, 0.5], ["Sb", "1b", 0.5, 0.5, 0.5], ["Br", "3d", 0.5, 0, 0]], "relaxed_in": "r²SCAN+rVV10", "before_relaxation": {"source": "a calculated one, made by putting other elements into a structure from the Materials Project or the Crystallography Open Database and relaxing it with the learned potential PET-OMat", "space_group": "Pm-3m", "cell": {"a": 6.352}, "sites": [["Eu", "3c", 0, 0.5, 0.5], ["Sb", "1b", 0.5, 0.5, 0.5], ["Br", "3d", 0.5, 0, 0]]}}, "notes_on_the_results": {"notes": ["The values with spin–orbit coupling rest on a further run, with no atom moved and the spins started along c. All the others leave it out. The states vary steeply with energy near the Fermi level, so their average can be far from the density at that level itself.", "The states at the Fermi level are averaged over about 0.1 eV. Its bands overlap so little that this average may be what gives it most of them, so they and the Sommerfeld coefficient are only rough.", "Through its 4 Br, Eu shares corners with 12 Eu (Eu–Br–Eu 90 to 180°). That count leaves out Sb.", "The formation energy is relative to distorted bcc Eu (antiferromagnetic in r²SCAN+rVV10), rhombohedral Sb and solid Br₂.", "The relaxed crystal is itself among the listed phases, one from Alexandria.", "It has no gap, as the valence and conduction bands overlap, by at least 0.07 eV. r²SCAN puts europium's filled 4f states too high, which often closes a gap, and then makes its magnetic order unreliable. In that functional the crystal's electrons nearly fill whole bands, so the real one may well be a semiconductor.", "With spin–orbit coupling it has no gap, as the valence and conduction bands, of both spins together, overlap by at least 0.08 eV. Without it there is none, as they overlap by at least 0.07 eV. The two overlaps come from different k-points, so a change in them needn't all be the coupling's.", "r²SCAN+rVV10 can choose the wrong magnetic order in a metal."], "on_the_method": {"known_error": "On compounds with a large volume per atom in our tests, it missed measured formation enthalpies by 0.06 eV per atom and volumes by 1.7% on average. Its competing phases and elements may have used any of our builds. Put on one zero, their energies agreed within 0.13 meV per atom in nine of ten, but about one magnetic run in fifty ended in another state."}}, "run_times": {"relaxation_and_ground_state": ["r²SCAN+rVV10 single point, 3 runs (7 atoms, spin-polarised): from 14 s (54 k-points) to 26 s (256 k-points, light settings) on 4 vCPUs (Intel Xeon), summing to 56 s.", "r²SCAN+rVV10 single point, 3 runs (14 atoms, 128 k-points, spin-polarised, light settings): 5 to 31 s each on 16 vCPUs, summing to 58 s.", "r²SCAN+rVV10 relaxation, 5 runs (spin-polarised): from 5 s (7 atoms, 5×5×5 k-mesh, 5 steps) to 14 s (14 atoms, 6×6×6 k-mesh, 4 steps) on 16 vCPUs, summing to 50 s.", "r²SCAN+rVV10 single point with band energies, 3 runs (7 atoms, 432 k-points, spin-polarised): from 5 s (bands at 14 k-points) to 10 s (bands at 143 k-points) on 16 vCPUs (AMD EPYC), summing to 21 s.", "r²SCAN+rVV10 single point with band energies, 2 runs (7 atoms, 432 k-points, spin-polarised): 26 s (bands at 2 k-points) and 37 s (bands at 6 k-points) on 4 vCPUs (Intel Xeon).", "r²SCAN+rVV10 single point with density of states (7 atoms, 5×5×5 k-mesh, 10×10×10 k-mesh for the density of states, spin-polarised): 21 s on 16 vCPUs (Intel Xeon).", "r²SCAN+rVV10+SOC single point with density of states (7 atoms, 5×5×5 k-mesh, 10×10×10 k-mesh for the density of states): 30 s on 16 vCPUs (Intel Xeon).", "r²SCAN+rVV10+SOC single point with band energies (7 atoms, 5×5×5 k-mesh, bands at 16 k-points): 12 s on 16 vCPUs (Intel Xeon).", "Together these used 59 vCPU-minutes."]}}